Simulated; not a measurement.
{"film": "phosphosilicate glass with one P to eight Si", "guest": "Tl", "method": "Plane-wave PAW DFT in our DFT code, at Γ, in fixed periodic cells with one added atom of the guest. Many starts were proposed by a learned potential, and r²SCAN found every structure here, with a cutoff of 330 eV, coarse grids and a held total spin. Energies are single points at those structures, with a free spin and the program's search for lower electronic states, in r²SCAN, r²SCAN+rVV10 and PBEsol at 570 eV, and in HSE06 and DD-PBE0 at 510 eV. (The cutoffs are smooth, and the program's warnings quote their upper ends, 10% higher.) Another method may prefer another site, spin or path than r²SCAN's. DD-PBE0 is PBE0 with 1/ε∞ of exact exchange, here 0.46. A full shell with a wide gap was tested for a magnetic state only in r²SCAN. There is no spin–orbit coupling, and no thermal or zero-point term. A cell's highest filled and lowest empty Kohn–Sham levels are given where they lie at the guest, shifted for its images, which can put them outside the gap.", "cells": "The film is modelled by 5 periodic cells, with no surface, which were chosen from 12 for a low energy and a wide gap. Each was built from chosen groups, with no dangling bond, by Wooten, Winer and Weaire's bond switching on our own rough springs, at a chosen 2.2 g/cm³, so its chemistry is assumed, and a deposited film has more defects. The learned potential PET-MAD-S 1.6 then relaxed each, with or without a brief anneal, and kept whichever of 50 or more local disturbances lowered it, and r²SCAN+rVV10 relaxed it to zero stress. This record uses 3 of them.", "check_against_measurements": "We found no measured energy of solution or charge level to check these against. Ten ions' bonds in silica, two silicate glasses and As₂Se₃ were a mean of 3.7% from those in X-ray absorption, and mostly too long, which missed our mark of 3%. The measured ions have compensating charges nearby, which these lack, and six are in a glass of another composition.", "known_errors": "Cells scatter by a median 0.14 eV, and in 10 trials another seed's first search moved the stablest energy by a mean of 0.15 eV (each about 6% of a typical one), and at worst by 0.65 eV. In cells four times as large, 9 energies at charge +1 moved by a mean of 0.02 eV (about 1%), 16 at +2 by 0.10 eV (2%), and 10 at higher charges by 0.25 eV (5%), and at worst by 0.53 eV. About a tenth of charged sites have a potential that is centred away from the guest, and can be further off. VASP's r²SCAN, at the same structures, differed from 21 energies of solution by a mean of 0.04 eV (1.5%). A search twice as hard found a site over 0.1 eV lower for 16 of 81 charges, and ended that much higher for 3. Real films have rarer and deeper sites, and other defects, than a few small cells do, and their density may differ.", "film_alone": {"atoms_in_a_cell": {"Si": 32, "P": 4, "O": 74}, "density_g_per_cm3": 2.31, "r²SCAN_permittivity_at_Γ_as_a_median_of_three_cells": {"static": 4.0, "optical": 2.19}, "gap_at_Γ_eV": {"r²SCAN": 6.0, "r²SCAN+rVV10": 5.88, "PBEsol": 5.3, "HSE06": 7.1, "DD-PBE0": 10.04}}, "definitions": "An energy of solution is that of moving one atom from its own crystal (hcp Tl, relaxed in each semilocal method on a dense mesh), or from the vacuum, to the lowest site found in a cell. Any electrons go to or from the middle of that method's gap. A real contact sets another Fermi level, and each eV higher adds the charge × 1 eV, so a negative energy needn't mean that the metal dissolves. A charge is the whole cell's, and needn't be the guest's oxidation state. Its images are corrected by Kumagai and Oba's scheme. Charges from 0 to +3 were tried. A learned potential relaxed over 100 starts in a cell, in its voids and its bonds, and at each charge r²SCAN relaxed the lowest few and some others. The guest replaces no atom, so a slow reaction with the film could end lower. A charge has values only if r²SCAN leaves no loose electron, hole or spin in the film in at least half of the cells, though the film's own bonds may take up or give a pair of electrons. A level under 0 or over the gap lies in a band. Two of the film's atoms count as bonded up to 0.33 Å over their covalent radii's sum, unless both are Si, Ge, B or P and they share two or more N, O or C neighbours. A bond is listed as broken or made only if their distance also changes by over 0.5 Å, and a metal's contacts with metals, Si or Ge aren't listed.", "stablest_charge_at_mid-gap": {"r²SCAN": "+1", "r²SCAN+rVV10": "+1", "PBEsol": "+1", "HSE06": "+1", "DD-PBE0": "+1"}, "its_mean_energy_of_solution_eV": {"from_its_crystal": {"r²SCAN": -0.15, "r²SCAN+rVV10": -0.31, "PBEsol": 0.08}, "from_the_free_atom": {"r²SCAN": -2.24, "r²SCAN+rVV10": -2.67, "PBEsol": -2.31, "HSE06": -2.19, "DD-PBE0": -2.5}}, "references'_moments_μB": {"the_free_atom": 1.0}, "mean_charge_levels_over_the_valence_edge_eV": {"r²SCAN": {"+3/+2": -1.09, "+2/+1": -0.75, "+1/0": 4.93}, "r²SCAN+rVV10": {"+3/+2": -1.08, "+2/+1": -0.73, "+1/0": 4.89}, "PBEsol": {"+3/+2": -1.18, "+2/+1": -0.89, "+1/0": 4.65}, "HSE06": {"+3/+1": -0.07, "+1/0": 5.92}, "DD-PBE0": {"+3/+1": 1.72, "+1/0": 7.81}}, "methods_agree_on": {"the_stablest_charge": true, "the_sign_from_its_crystal": false, "the_sign_from_the_free_atom": true}, "by_charge": {"0": {"mean_from_its_crystal_eV": {"r²SCAN": 1.78, "r²SCAN+rVV10": 1.64, "PBEsol": 2.08}, "mean_from_the_free_atom_eV": {"r²SCAN": -0.3, "r²SCAN+rVV10": -0.71, "PBEsol": -0.31, "HSE06": 0.19, "DD-PBE0": 0.29}, "r²SCAN_lowest_sites": {"cell 1": {"from_its_crystal_eV": 1.9, "film's_bonds_changed": {"broken": {"P–O": 1}}, "neighbours_Å": "O 2.37, O 2.58", "guest's_Bader_charge_e": 0.82, "cell's_moment_μB": 1.0, "guest's_Hirshfeld_moment_μB": 0.01, "atoms_within_3.6_Å_of_the_guest_xyz": "O 1.05 0.11 -2.13; O 2.16 -1.35 0.37; O -1.10 1.76 -2.22; O -3.06 -0.17 0.14; O -0.54 3.16 0.13; O -0.36 -3.09 0.93; O -2.09 1.78 1.74; O 0.33 2.18 2.45; P 3.37 -0.61 -0.01; Si -0.90 2.87 1.68; P 2.32 -0.40 -2.72"}, "cell 2": {"from_its_crystal_eV": 1.83, "film's_bonds_changed": "none", "neighbours_Å": "none (the nearest is O at 3.08)", "guest's_Bader_charge_e": 0.17, "cell's_moment_μB": 1.0, "guest's_Hirshfeld_moment_μB": 0.65, "highest_filled_level": {"over_the_film's_valence_edge_eV": 5.51, "share_on_the_guest": 0.6}, "atoms_within_3.6_Å_of_the_guest_xyz": "O 0.00 2.30 -2.05; O -0.33 -0.41 3.04; O 2.25 -1.60 -1.38; O -0.58 -2.51 1.81; O 0.20 -2.09 -2.90; O -2.42 1.32 -2.29"}, "cell 3": {"from_its_crystal_eV": 1.62, "film's_bonds_changed": "none", "neighbours_Å": "Si 3.07", "guest's_Bader_charge_e": 0.65, "cell's_moment_μB": 1.0, "guest's_Hirshfeld_moment_μB": 0.27, "highest_filled_level": {"over_the_film's_valence_edge_eV": 3.43, "share_on_the_guest": 0.25}, "lowest_empty_level": {"over_the_film's_valence_edge_eV": 5.17, "share_on_the_guest": 0.31}, "atoms_within_3.6_Å_of_the_guest_xyz": "O 0.93 0.04 -2.72; O 0.07 -2.78 1.04; O -2.31 -1.63 1.18; Si 0.69 -2.94 -0.57; O -0.62 0.52 2.99; O 2.46 1.64 1.13; O 0.74 3.19 -0.19; O -1.63 2.81 -1.05; P 0.47 -1.31 -3.12; O 2.19 -0.51 2.64; O 1.00 -2.47 -2.29; Si 1.54 2.98 1.18; O -1.13 -1.35 -3.13"}}}, "+1": {"mean_from_its_crystal_eV": {"r²SCAN": -0.15, "r²SCAN+rVV10": -0.31, "PBEsol": 0.08}, "mean_from_the_free_atom_eV": {"r²SCAN": -2.24, "r²SCAN+rVV10": -2.67, "PBEsol": -2.31, "HSE06": -2.19, "DD-PBE0": -2.5}, "r²SCAN_lowest_sites": {"cell 1": {"from_its_crystal_eV": -0.03, "charge_correction_in_that_eV": 0.4, "film's_bonds_changed": "none", "neighbours_Å": "O 2.44", "guest's_Bader_charge_e": 0.86, "cell's_moment_μB": 0, "highest_filled_level": {"over_the_film's_valence_edge_eV": -0.82, "share_on_the_guest": 0.36}, "atoms_within_3.6_Å_of_the_guest_xyz": "O 0.98 2.19 -0.48; O 2.50 -1.43 0.51; O -1.07 -2.54 0.99; O 1.96 0.46 2.15; O -1.58 -2.16 -1.51; O -2.06 -0.54 2.27; O -0.76 -0.14 -3.06; O -2.05 1.96 1.84; O -3.36 0.38 0.10; Si -2.98 0.63 1.67; P 0.78 2.99 -1.70; Si -1.50 -2.06 2.48"}, "cell 2": {"from_its_crystal_eV": -0.29, "charge_correction_in_that_eV": 0.41, "film's_bonds_changed": "none", "neighbours_Å": "O 2.59", "guest's_Bader_charge_e": 0.88, "cell's_moment_μB": 0, "lowest_empty_level": {"over_the_film's_valence_edge_eV": 5.01, "share_on_the_guest": 0.53}, "atoms_within_3.6_Å_of_the_guest_xyz": "O -2.43 0.26 -0.86; O -1.77 -2.25 0.21; O -0.33 2.63 -1.34; O 0.05 1.05 2.83; O 2.21 2.23 -1.05; O 0.14 -2.96 -1.56; O 2.54 0.51 2.20"}, "cell 3": {"from_its_crystal_eV": -0.15, "charge_correction_in_that_eV": 0.41, "film's_bonds_changed": "none", "neighbours_Å": "O 2.69", "guest's_Bader_charge_e": 0.87, "cell's_moment_μB": 0, "lowest_empty_level": {"over_the_film's_valence_edge_eV": 5.13, "share_on_the_guest": 0.51}, "atoms_within_3.6_Å_of_the_guest_xyz": "O -0.27 0.42 2.64; O 0.14 -2.85 0.57; O -1.43 2.33 -1.16; O -2.21 -1.85 0.98; O 1.12 -0.25 -2.83; O 0.84 2.93 -0.21; O 2.49 1.40 1.12; O 0.95 -2.59 -2.01; Si 1.70 2.82 1.14; P 0.54 -1.56 -3.11; P -0.37 1.83 3.05; O 2.37 -0.82 2.58"}}}, "+2": {"mean_from_its_crystal_eV": {"r²SCAN": 3.6, "r²SCAN+rVV10": 3.36, "PBEsol": 3.62}, "mean_from_the_free_atom_eV": {"r²SCAN": 1.52, "r²SCAN+rVV10": 1.01, "PBEsol": 1.23, "HSE06": 1.5, "DD-PBE0": 0.99}, "r²SCAN_lowest_sites": {"cell 1": {"from_its_crystal_eV": 3.94, "charge_correction_in_that_eV": 1.49, "film's_bonds_changed": {"broken": {"Si–O": 1}, "made": {"Si–O": 1}}, "neighbours_Å": "O 2.26, O 2.36", "guest's_Bader_charge_e": 1.2, "cell's_moment_μB": 1.0, "guest's_Hirshfeld_moment_μB": 0.38, "highest_filled_level": {"over_the_film's_valence_edge_eV": -1.13, "share_on_the_guest": 0.42}, "lowest_empty_level": {"over_the_film's_valence_edge_eV": -0.02, "share_on_the_guest": 0.38}, "atoms_within_3.6_Å_of_the_guest_xyz": "O -1.81 -0.33 1.31; O 0.90 1.93 -1.02; O 2.15 0.66 1.61; O -0.43 -2.73 0.52; O 2.61 -1.22 -0.05; O -1.13 -1.94 -1.85; Si -2.82 0.90 0.98; O -1.89 2.25 1.23; O 0.33 2.10 2.70; O -3.32 0.79 -0.57; Si -1.19 -3.21 -0.84; Si 3.33 -0.34 1.12"}, "cell 2": {"from_its_crystal_eV": 3.55, "charge_correction_in_that_eV": 1.21, "film's_bonds_changed": "none", "neighbours_Å": "O 2.60", "guest's_Bader_charge_e": 0.88, "cell's_moment_μB": 1.0, "atoms_within_3.6_Å_of_the_guest_xyz": "O -2.45 0.25 -0.83; O -1.77 -2.25 0.24; O -0.35 2.62 -1.32; O 0.04 1.04 2.87; O 2.20 2.23 -1.02; O 0.13 -2.96 -1.53; O 2.53 0.50 2.23"}, "cell 3": {"from_its_crystal_eV": 3.3, "charge_correction_in_that_eV": 1.53, "film's_bonds_changed": {"broken": {"Si–O": 1}, "made": {"Si–O": 1}}, "neighbours_Å": "O 2.26, O 2.28, O 2.57, O 2.62", "guest's_Bader_charge_e": 1.32, "cell's_moment_μB": 1.0, "guest's_Hirshfeld_moment_μB": 0.48, "highest_filled_level": {"over_the_film's_valence_edge_eV": -1.19, "share_on_the_guest": 0.42}, "lowest_empty_level": {"over_the_film's_valence_edge_eV": -0.38, "share_on_the_guest": 0.47}, "atoms_within_3.6_Å_of_the_guest_xyz": "O -1.24 0.55 1.81; O 1.79 0.51 1.32; O -0.61 0.14 -2.49; O 1.41 1.51 -1.62; O 1.03 -2.59 0.10; O -1.61 -2.31 0.25; O -0.41 3.05 0.13; P -1.22 -0.49 2.90; O 0.17 -1.19 3.00; Si 0.51 1.27 -2.98; Si -0.39 -3.41 0.26; P 2.61 1.75 1.44; Si 3.03 1.35 -1.35; O 3.37 -0.20 -1.22"}}}, "+3": {"mean_from_its_crystal_eV": {"r²SCAN": 7.69, "r²SCAN+rVV10": 7.38, "PBEsol": 7.44}, "mean_from_the_free_atom_eV": {"r²SCAN": 5.6, "r²SCAN+rVV10": 5.03, "PBEsol": 5.06, "HSE06": 5.06, "DD-PBE0": 4.11}, "r²SCAN_lowest_sites": {"cell 1": {"from_its_crystal_eV": 7.88, "charge_correction_in_that_eV": 3.37, "film's_bonds_changed": {"broken": {"Si–O": 1}, "made": {"Si–O": 1}}, "neighbours_Å": "O 2.06, O 2.19, O 2.37, O 2.54, O 2.65", "guest's_Bader_charge_e": 1.76, "cell's_moment_μB": 0, "lowest_empty_level": {"over_the_film's_valence_edge_eV": -1.02, "share_on_the_guest": 0.42}, "atoms_within_3.6_Å_of_the_guest_xyz": "O -1.81 -0.08 0.99; O 0.55 1.79 -1.12; O 2.18 -0.90 -0.19; O 1.83 0.84 1.54; O -0.61 -2.54 0.47; O -1.14 -1.69 -1.86; Si -2.93 1.14 0.75; Si 3.06 -0.14 1.04; O -2.03 2.49 1.05; O 0.27 -1.92 2.82; Si -1.37 -3.01 -0.91; O 0.10 2.36 2.60; Si -0.85 -2.77 2.07"}, "cell 2": {"from_its_crystal_eV": 8.07, "charge_correction_in_that_eV": 3.4, "film's_bonds_changed": {"broken": {"Si–O": 2}, "made": {"Si–O": 2}}, "neighbours_Å": "O 1.98, O 2.05, O 2.49", "guest's_Bader_charge_e": 1.72, "cell's_moment_μB": 0, "lowest_empty_level": {"over_the_film's_valence_edge_eV": -0.54, "share_on_the_guest": 0.4}, "atoms_within_3.6_Å_of_the_guest_xyz": "O 0.91 -0.30 -1.73; O -0.75 0.77 1.75; O 0.39 -2.31 0.84; O -1.71 -0.83 -2.05; O -2.85 -0.62 0.18; O 2.91 0.20 -0.21; Si 2.55 -0.58 -1.61; P -0.22 0.43 3.16; O 0.64 -0.84 3.08; Si -3.14 -0.36 -1.39; Si 0.62 -2.39 2.50; O -1.60 2.94 -1.27"}, "cell 3": {"from_its_crystal_eV": 7.11, "charge_correction_in_that_eV": 3.16, "film's_bonds_changed": {"broken": {"Si–O": 1}, "made": {"Si–O": 1}}, "neighbours_Å": "O 1.99, O 2.08, O 2.54, O 2.60", "guest's_Bader_charge_e": 1.74, "cell's_moment_μB": 0, "lowest_empty_level": {"over_the_film's_valence_edge_eV": -0.44, "share_on_the_guest": 0.41}, "atoms_within_3.6_Å_of_the_guest_xyz": "O 0.47 -0.47 -1.87; O 0.27 0.14 2.06; O -2.11 -1.13 0.86; O -1.37 2.21 0.01; O -0.16 -2.72 0.42; O 1.11 2.66 0.54; O -2.06 -1.01 -2.15; Si -0.62 -1.19 -2.88; Si -1.43 -2.51 1.41; P 0.26 -0.93 3.16; Si -0.36 3.35 0.62"}}}}, "doubts": ["Some of these results are doubtful; see the notes after them."], "notes_on_the_results": {"doubts": ["At charge 0 in cell 1, in r²SCAN, r²SCAN+rVV10, PBEsol, HSE06 and DD-PBE0, much of the spin lies in the film, away from the guest.", "At charge +2 in cell 2, in r²SCAN, r²SCAN+rVV10, PBEsol, HSE06 and DD-PBE0, a hole lies in the film, or in a new bond between its anions.", "At charge +2 in cell 2, the program questions the state or energy in HSE06 (gap_may_close).", "At charge +2, the cells' sites rank quite differently in DD-PBE0 than in r²SCAN, so the mean there is probably too high, and its levels unsure."]}, "run_times": ["the guest's starting places, by geometry alone, 3 runs: 14 to 19 s each on 4 vCPUs (AMD EPYC 9755).", "relaxations with a learned potential, and not DFT, 24 runs (111 atoms): 2 to 31 s each on one shared H100.", "relaxations at each charge, in r²SCAN at the searches' cutoff, in our DFT code, 3 runs (111 atoms): 73 to 109 s each on one H100.", "single points in r²SCAN, then r²SCAN+rVV10, then PBEsol, with the search for lower states, in our DFT code, 15 runs (110 to 111 atoms): 50 to 724 s each on 8 vCPUs (AMD EPYC, AMD EPYC 9755).", "single points in HSE06, then DD-PBE0, with the search for lower states, in our DFT code, 3 runs (110 atoms): 14 to 17 s each on one H200.", "single points in HSE06, then DD-PBE0, with the search for lower states, in our DFT code, 12 runs (111 atoms): 15 to 69 s each on one H100.", "relaxations of the film with the guest taken out, in r²SCAN at the searches' cutoff, in our DFT code, 3 runs (110 atoms): 298 to 468 s each on 4 vCPUs (AMD EPYC 9755).", "single points in r²SCAN, with the search for lower states, in our DFT code, 2 runs (110 atoms): 75 to 313 s each on 8 vCPUs (AMD EPYC 9755).", "the free atom in r²SCAN, in our DFT code (1 atoms): 1,729 s on 8 vCPUs (Intel Xeon).", "the free atom in r²SCAN+rVV10, in our DFT code (1 atoms): 663 s on 8 vCPUs (AMD EPYC).", "the free atom in PBEsol, in our DFT code (1 atoms): 1,357 s on 8 vCPUs (Intel Xeon).", "the free atom in HSE06, in our DFT code (1 atoms): 475 s on 8 vCPUs (Intel Xeon).", "the free atom in DD-PBE0, in our DFT code (1 atoms): 549 s on 8 vCPUs (AMD EPYC 9755).", "the guest's own crystal, relaxed in r²SCAN, in our DFT code (2 atoms): 27 s on 8 vCPUs (AMD EPYC).", "the guest's own crystal, relaxed in r²SCAN+rVV10, in our DFT code (2 atoms): 35 s on 8 vCPUs (Intel Xeon).", "the guest's own crystal, relaxed in PBEsol, in our DFT code (2 atoms): 21 s on 8 vCPUs (Intel Xeon)."]}